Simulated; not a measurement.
{"formula": "Rb2NaYbBr6", "space_group": "Fm-3m", "property": "band gap", "method": {"name": "HSE06, without phonons or spin–orbit coupling", "program": "dft", "known_error": "We have no test on such magnets, and in our tests on 44 magnetic insulators of 3d metals HSE06 missed the measured gap by 0.7 eV on average."}, "notes": ["Whether the gap is direct is judged in the zone of the magnetic cell, which is twice as large as the crystal's primitive cell and folds its bands.", "Spin–orbit coupling, which is left out, splits a partly filled f shell, and may change this gap markedly.", "The remaining notes are on the crystal's structure and ground state.", "r²SCAN binds trivalent Yb too weakly, by about 0.6 eV for each Yb atom beyond its usual error, and divalent YbCl₂ by 0.4, in our tests against measurement. It also puts Yb's filled 4f levels too high, which narrows the gap of a compound of divalent Yb or closes it.", "r²SCAN+rVV10 can choose the wrong magnetic order, or give one to a crystal that really has none."], "caution": "The crystal's structure or ground state is in some doubt; see the notes after the results.", "structure": {"cell": {"a": 11.064}, "sites": [["Rb", "8c", 0.25, 0.25, 0.25], ["Na", "4a", 0, 0, 0], ["Yb", "4b", 0.5, 0.5, 0.5], ["Br", "24e", 0.2537, 0, 0]], "relaxed_in": "r²SCAN+rVV10", "starting_structure": "a guess, made by putting other elements into another crystal's structure, and relaxing or resizing it with learned potentials"}, "values": {"band_gap_eV": 2.64, "gap_type": "direct", "least_direct_gap_eV": 2.64, "band_gap_with_spin_orbit_eV": null, "sizes_of_the_largest_moments_within_atomic_spheres_μB": {"Yb": 0.98}}, "ground_state": {"method": "r²SCAN+rVV10", "program": "dft", "energy_above_hull_meV_per_atom": 14, "band_gap_eV": 0.29, "band_gap_with_spin_orbit_eV": 0.24, "magnetic_order": "antiferromagnetic"}, "notes_on_the_results": {"notes": ["HSE06 with spin–orbit coupling isn't set up here for magnets. The change that the coupling makes in r²SCAN+rVV10 would leave a gap of 2.59 eV, but what it does to this partly filled shell there needn't hold in HSE06.", "The remaining notes are on the crystal's structure and ground state.", "A distortion to a lower symmetry strains the crystal by up to 1.1% and shifts atoms by up to 0.01 Å, which is averaged out in the structure that is given."]}, "run_times": {"this_property": ["HSE06 single point with band energies, 4 runs (20 atoms, 16 k-points, spin-polarised): from 6.1 min (bands at 3 k-points) to 21 min (bands at 6 k-points) on 16 vCPUs (Intel Xeon), summing to 43 min."]}}